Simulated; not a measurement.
{"formula": "YCuSi2", "space_group": "Cmcm", "property": "relaxed structure and formation energy", "method": {"name": "r²SCAN", "program": "dft", "known_error": "On alloys and other crystals with few anions or none in our tests, it missed measured formation enthalpies by 0.05 eV per atom and volumes by 1.5% on average. Its competing phases and elements may have used any of our builds. Put on one zero, their energies agreed within 0.13 meV per atom in nine of ten, but about one magnetic run in fifty ended in another state."}, "notes": ["A learned potential took the relaxation's first steps, and DFT finished it. No distortion of lower symmetry was looked for, except any that an order of spins or orbitals brings, so the crystal may be unstable against one.", "The hull is built from a list of measured and predicted phases of these elements, in the same method. Most of those were relaxed by a learned potential and then loosely by DFT, which in a few left the potential's cell as it was.", "In our tests the cohesive energies of 22 transition metals missed by 0.4 eV per atom on average, and a compound carries its elements' errors in proportion.", "The states at the Fermi level are averaged over about 0.1 eV.", "A label such as Si1 counts that element's sites, in the structure's order.", "The formation energy is relative to hcp Y (ferromagnetic in r²SCAN, unlike the real metal; the moments lower that metal by about 40 meV per Y atom), fcc Cu and diamond Si.", "Our list of phases has no other structure of this formula, so none was compared."], "values": {"formation_energy_eV_per_atom": -0.625, "energy_above_hull_meV_per_atom": 38, "cohesive_energy_eV_per_atom": 4.96, "band_gap_eV": 0.0, "states_at_fermi_level_per_eV_per_atom": 0.2, "unenhanced_sommerfeld_coefficient_mJ_per_K2_per_mol_of_atoms": 0.47, "density_g_per_cm3": 5.15, "volume_Å3_per_atom": 16.82, "magnetic_order": "none", "dimensions_of_bonding": 3, "is_polar": false, "nearest_neighbours_Å": {"Si–Si": 2.32, "Cu–Si": 2.36, "Y–Si": 3.04}, "neighbours": {"Y": "10 Si (2 at 3.04, 4 at 3.05 and 4 at 3.09 Å) and 4 Cu (2 at 3.17 and 2 at 3.18 Å)", "Cu": "4 Si (2 at 2.36 and 2 at 2.38 Å), 4 Cu at 2.84 Å and 4 Y (2 at 3.17 and 2 at 3.18 Å)", "Si1": "1 Si at 2.32 Å, 4 Cu (2 at 2.36 and 2 at 2.38 Å) and 4 Y at 3.09 Å", "Si2": "3 Si (1 at 2.32 and 2 at 2.33 Å) and 6 Y (2 at 3.04 and 4 at 3.05 Å)"}, "shortest_distances_of_other_pairs_Å": {"Y–Y": 3.95}, "lowest_mixture_of_other_formulas": [{"formula": "Y2CuSi3", "space_group": "Fmmm", "share_of_atoms": 0.5, "formation_energy_eV_per_atom": -0.8, "structure_is_from": "OQMD"}, {"formula": "YCu2Si2", "space_group": "I4/mmm", "share_of_atoms": 0.417, "formation_energy_eV_per_atom": -0.632, "structure_is_from": "the Materials Project"}, {"formula": "Si", "share_of_atoms": 0.083}], "energy_above_that_mixture_meV_per_atom": 38}, "structure": {"cell": {"a": 4.01, "b": 16.637, "c": 4.033}, "sites": [["Y", "4c", 0, 0.1022, 0.25], ["Cu", "4c", 0, 0.7505, 0.25], ["Si", "4c", 0, 0.3253, 0.25], ["Si", "4c", 0, 0.4649, 0.25]], "relaxed_in": "r²SCAN", "before_relaxation": {"source": "a calculated one from the Alexandria database", "space_group": "Cmcm", "cell": {"a": 4.008, "b": 16.826, "c": 4.038}, "sites": [["Y", "4c", 0, 0.1011, 0.25], ["Cu", "4c", 0, 0.7504, 0.25], ["Si", "4c", 0, 0.3261, 0.25], ["Si", "4c", 0, 0.4646, 0.25]]}}, "notes_on_the_results": {"notes": ["The relaxed crystal is itself among the listed phases, one from Alexandria.", "No lower state came from starting with parallel spins.", "Its electrons could fill whole bands, but these overlap the next by at least 1.29 eV."]}, "run_times": {"relaxation_and_ground_state": ["The learned potential PET-MAD, first guess at the structure, which DFT may not use (8 atoms): 10 s on 4 vCPUs (Intel Xeon).", "r²SCAN single point, 4 runs (8 atoms): from 6 s (280 k-points, spin-polarised, light settings) to 19 s (630 k-points) on 4 vCPUs, summing to 42 s.", "r²SCAN single point (8 atoms, 280 k-points, spin-polarised, light settings): 6 s on 16 vCPUs (AMD EPYC).", "r²SCAN relaxation (8 atoms, 320 k-points, 5 steps): 12 s on 4 vCPUs (AMD EPYC 9R45).", "r²SCAN relaxation (8 atoms, 630 k-points, 4 steps): 3 s on one H100 GPU.", "r²SCAN single point with band energies (8 atoms, 360 k-points, bands at 292 k-points): 24 s on 4 vCPUs (Intel Xeon 6975P-C).", "Together these used 7.5 vCPU-minutes and 3 s of an H100."]}}